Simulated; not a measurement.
{"material": "Pt(001) on GeO₂(0001) (quartz structure)", "family": "metal films on oxides and halides", "design": {"metal": "Pt(001)", "substrate": "GeO2(0001)"}, "interface": "Pt(001) on GeO₂(0001) (quartz structure)", "metal_structure": "fcc", "model": "A clean film on a clean face, at 0 K. It is strained to a common cell with at least six of its atoms to a layer, and never to a smaller one or a multiple of that, even where the two lattices match, so it usually meets the face at many different sites. The work of adhesion is the work to part them, or twice the metal's surface energy if that is less. The contact angle follows from it by the Young–Dupré equation.", "method": "r²SCAN+rVV10 with PAW at 450 eV, in the DFT code. The learned potential PET-MAD searched for the face's reconstruction and the film's placing, and DFT relaxed the lowest that it found, with the ceramic's lower half held and the film's outer layers rigid. There is no dipole correction. Each material's crystal and surface energy, and an insulator's band edges, were calculated once beforehand, and aren't among this design's timed runs.", "check_against_measurements": {"summary": "The work of adhesion was compared with published wetting, mostly read at second hand (Harding 1970, Ogino 1973, Li 1992, Gladkikh 2015, and others). Nearly all is of liquid drops, whose works were divided by 0.78, the median ratio of the liquids' measured tensions to the calculated surface energies. On 46 pairs, changes were 0.73 J/m² off, against 0.84 for predicting none, but changes of substrate alone were no better than predicting none, and Fe, Co and Ni on silica came out about 1 J/m² too low. So the least change is supported only for a change of metal. A single contact angle, fitted to all pairs, does better, at 0.60. Pairs that reacted in the laboratory were left out, though some are allowed here, such as Ti on MgO. The angle was not scored, and the height and the barrier are unchecked. Three pairs that were found later, on Y₂O₃ and BaTiO₃, were missed by 0.4 to 0.6 J/m², and leave those figures nearly as they are. Only 16 of the listed crystals were compared, so the rest are unchecked, as are films of Sb, Bi and compounds.", "properties": {"work of adhesion": {"bar": "missed, with an error in a change of 0.73 J/m² where at most 0.45 was allowed, and 73% of signs right where 80% were needed", "least_change_taken_as_resolved": "0.8 J/m²"}}, "failed": {"a work of adhesion's change between two substrates": "an error in a change of 0.68 J/m², against a bar of 0.45 and 0.60 for predicting no change"}}, "known_limit": "The work to part is the strained film's, while the metal's surface energy is the unstrained one. The contact angle, the cap on the work of adhesion and any interface energy therefore mix the two, and may be biased where the strain changes the film's area by over 5%, as it does in this cell. The size of that bias wasn't calculated.", "work_of_adhesion_J_per_m2": 0.47, "work_to_part_J_per_m2": 0.47, "work_to_part_before_sides_relax_J_per_m2": 0.47, "work_to_part_by_PET_MAD_J_per_m2": -0.02, "given_back_as_sides_relax_J_per_m2": {"film": 0.0, "ceramic": 0.0}, "contact_angle_degrees": 144, "metal_surface_energy_J_per_m2": 2.5, "ceramic_surface_energy_mean_of_both_faces_J_per_m2": 1.03, "first_layer_above_highest_ceramic_atom_angstrom": 2.93, "first_layer_to_nearest_ceramic_atom": {"Pt–O": {"least_angstrom": 2.92, "mean_angstrom": 3.22, "film_atoms": 15, "film_atoms_near_the_least": 11, "near_means_within_angstrom": 0.35}, "Pt–Ge": {"least_angstrom": 3.67, "mean_angstrom": 3.92, "film_atoms": 15, "film_atoms_near_the_least": 11, "near_means_within_angstrom": 0.35}}, "in_the_top_angstrom_of_a_cell_of_the_bare_face": "3 O and 2 Ge", "area_angstrom2": 105.0, "film_principal_strains": [-0.0285, -0.0652], "angle_as_laid_between_film_shortest_in_plane_bond_and_face_shortest_repeat_degrees": 12.2, "k_mesh": [3, 2, 1], "electron_barrier_with_HSE06_edges_eV": 1.13, "ceramic_HSE06_gap_on_its_mesh_eV": 5.49, "barrier_range_over_the_middle_atoms_eV": 0.13, "barrier_definition": "The bulk's HSE06 conduction edge, lined up on the electrostatic potential at the slab's middle atoms, less the slab's r²SCAN+rVV10 Fermi level. The range is the span of those atoms' line-ups. That span is between single sites of a thin, relaxed slab, and isn't the mean's error. In 173 test designs the innermost atoms alone moved the mean by at most about 0.25 eV.", "bulk_HSE06_and_r2SCAN_edges_seconds_on_16_CPUs": 22, "structure_relaxed_by_PET_MAD": {"cell_angstrom": [[-7.386, 4.264, 0.0], [-2.462, -12.792, 0.0], [0.0, 0.0, 34.732]], "elements": ["O", "O", "O", "O", "O", "Ge", "Ge", "Ge", "Ge", "Ge", "O", "O", "O", "O", "O", "O", "O", "O", "O", "O", "Ge", "Ge", "Ge", "Ge", "Ge", "O", "O", "O", "O", "O", "O", "O", "O", "O", "O", "Ge", "Ge", "Ge", "Ge", "Ge", "O", "O", "O", "O", "O", "O", "O", "O", "O", "O", "Ge", "Ge", "Ge", "Ge", "Ge", "O", "O", "O", "O", "O", "O", "O", "O", "O", "O", "Ge", "Ge", "Ge", "Ge", "Ge", "O", "O", "O", "O", "O", "O", "O", "O", "O", "O", "Ge", "Ge", "Ge", "Ge", "Ge", "O", "O", "O", "O", "O", "O", "O", "O", "O", "O", "Ge", "Ge", "Ge", "Ge", "Ge", "O", "O", "O", "O", "O", "O", "O", "O", "O", "O", "Ge", "Ge", "Ge", "Ge", "Ge", "O", "O", "O", "O", "O", "O", "O", "O", "O", "O", "Ge", "Ge", "Ge", "Ge", "Ge", "O", "O", "O", "O", "O", "Pt", "Pt", "Pt", "Pt", "Pt", "Pt", "Pt", "Pt", "Pt", "Pt", "Pt", "Pt", "Pt", "Pt", "Pt", "Pt", "Pt", "Pt", "Pt", "Pt", "Pt", "Pt", "Pt", "Pt", "Pt", "Pt", "Pt", "Pt", "Pt", "Pt", "Pt", "Pt", "Pt", "Pt", "Pt", "Pt", "Pt", "Pt", "Pt", "Pt", "Pt", "Pt", "Pt", "Pt", "Pt", "Pt", "Pt", "Pt", "Pt", "Pt", "Pt", "Pt", "Pt", "Pt", "Pt", "Pt", "Pt", "Pt", "Pt", "Pt"], "positions_angstrom": [[-4.427, 2.244, 5.597], [-4.427, -6.284, 5.597], [-9.351, -6.284, 5.597], [-1.965, -2.02, 5.597], [-6.889, -2.02, 5.597], [-6.109, -9.1, 6.151], [-3.647, -4.836, 6.151], [-8.571, -4.836, 6.151], [-1.185, -0.572, 6.151], [-6.109, -0.572, 6.151], [-6.916, 3.699, 5.665], [-6.916, -4.829, 5.665], [-4.454, -9.093, 5.665], [-4.454, -0.565, 5.665], [-1.993, -4.829, 5.665], [-6.959, -7.739, 5.5], [-4.497, -3.475, 5.5], [-2.035, -7.739, 5.5], [-2.035, 0.789, 5.5], [-6.959, 0.789, 5.5], [-8.541, -7.676, 6.218], [-6.079, -3.412, 6.218], [-3.617, -7.676, 6.218], [-3.617, 0.853, 6.218], [-1.155, -3.412, 6.218], [-8.588, -4.806, 7.902], [-6.127, -0.542, 7.902], [-3.665, -4.806, 7.902], [-6.127, -9.071, 7.902], [-1.203, -0.542, 7.902], [-8.482, -7.591, 7.98], [-6.02, -3.327, 7.98], [-3.558, -7.591, 7.98], [-3.558, 0.937, 7.98], [-1.096, -3.327, 7.98], [-7.49, -8.69, 8.916], [-5.028, -4.426, 8.916], [-2.567, -8.69, 8.916], [-2.567, -0.162, 8.916], [-7.49, -0.162, 8.916], [-3.612, -10.022, 9.336], [-1.15, -5.758, 9.336], [-6.074, -5.758, 9.336], [-6.074, 2.77, 9.336], [-3.612, -1.494, 9.336], [-6.797, -8.183, 10.434], [-4.336, -3.919, 10.434], [-1.874, -8.183, 10.434], [-1.874, 0.345, 10.434], [-6.797, 0.345, 10.434], [-6.03, -6.671, 10.822], [-3.568, -2.407, 10.822], [-8.492, -2.407, 10.822], [-3.568, -10.935, 10.822], [-6.03, 1.858, 10.822], [-9.293, -6.887, 11.302], [-6.831, -2.623, 11.302], [-4.37, -6.887, 11.302], [-4.37, 1.641, 11.302], [-1.908, -2.623, 11.302], [-6.832, -5.936, 12.193], [-4.37, -1.672, 12.193], [-1.908, -5.936, 12.193], [-4.37, -10.2, 12.193], [-6.832, 2.592, 12.193], [-8.486, -6.17, 12.684], [-6.024, -1.906, 12.684], [-3.562, -6.17, 12.684], [-6.024, -10.434, 12.684], [-1.1, -1.906, 12.684], [-1.646, -8.874, 13.245], [-6.58, -0.349, 13.241], [-4.108, -4.61, 13.247], [-6.574, -8.876, 13.245], [-1.653, -0.349, 13.246], [-8.676, -7.227, 14.076], [-6.212, -2.964, 14.076], [-3.755, -7.232, 14.071], [-3.755, 1.297, 14.074], [-1.293, -2.965, 14.074], [-7.646, -8.534, 14.578], [-5.179, -4.268, 14.582], [-2.722, -8.536, 14.575], [-2.724, -0.009, 14.58], [-7.652, -0.012, 14.574], [-3.641, -9.962, 14.988], [-1.196, -5.692, 14.996], [-6.096, -5.695, 14.996], [-6.112, 2.838, 14.991], [-3.64, -1.432, 15.009], [-6.881, -8.101, 16.094], [-4.414, -3.837, 16.099], [-1.964, -8.101, 16.095], [-1.955, 0.425, 16.094], [-6.874, 0.417, 16.084], [-6.235, -6.536, 16.505], [-3.769, -2.275, 16.519], [-1.325, -6.534, 16.506], [-3.769, -10.803, 16.498], [-6.235, 1.983, 16.494], [-2.34, -11.125, 17.47], [-7.278, -2.577, 17.478], [-4.816, -6.856, 17.491], [-4.797, 1.672, 17.455], [-2.35, -2.589, 17.509], [-7.241, -5.544, 17.538], [-4.778, -1.296, 17.56], [-2.336, -5.558, 17.548], [-4.772, -9.815, 17.536], [-7.248, 2.948, 17.543], [-2.387, -11.252, 19.216], [-7.329, -2.712, 19.222], [-4.868, -6.987, 19.237], [-4.844, 1.543, 19.201], [-2.396, -2.713, 19.256], [-3.238, -9.928, 19.964], [-8.182, -1.389, 19.971], [-5.721, -5.662, 19.981], [-5.691, 2.87, 19.95], [-3.261, -1.397, 20.007], [-0.72, 0.104, 19.79], [-8.128, -4.15, 19.787], [-5.652, -8.432, 19.803], [-5.66, 0.119, 19.782], [-3.196, -4.152, 19.816], [-7.292, 2.932, 19.283], [-7.306, -5.58, 19.277], [-4.83, -9.856, 19.276], [-4.846, -1.326, 19.3], [-2.39, -5.586, 19.287], [-3.234, 1.533, 19.828], [-3.256, -6.978, 19.865], [-8.162, -6.983, 19.842], [-0.784, -2.708, 19.881], [-5.722, -2.716, 19.863], [-10.657, 2.758, 23.106], [-8.0, 2.26, 23.121], [-12.77, 5.891, 23.137], [-11.147, 0.197, 23.119], [-8.51, -0.295, 23.124], [-13.29, 3.337, 23.131], [-11.627, -2.36, 23.128], [-8.987, -2.855, 23.127], [-13.766, 0.776, 23.123], [-12.127, -4.916, 23.139], [-9.483, -5.412, 23.115], [-14.256, -1.786, 23.129], [-10.146, 5.317, 23.116], [-9.967, -7.972, 23.124], [-14.748, -4.344, 23.117], [-11.708, 4.33, 25.17], [-9.083, 3.778, 25.162], [-6.455, 3.213, 25.175], [-12.201, 1.774, 25.167], [-9.577, 1.223, 25.166], [-6.949, 0.655, 25.178], [-12.694, -0.786, 25.173], [-10.065, -1.335, 25.173], [-7.439, -1.905, 25.179], [-13.188, -3.345, 25.174], [-10.555, -3.896, 25.174], [-7.931, -4.464, 25.168], [-13.679, -5.904, 25.177], [-11.048, -6.456, 25.172], [-8.423, -7.021, 25.168], [-10.636, 2.778, 27.269], [-8.01, 2.21, 27.269], [-12.769, 5.905, 27.269], [-11.128, 0.22, 27.269], [-8.502, -0.349, 27.269], [-13.262, 3.347, 27.269], [-11.62, -2.339, 27.269], [-8.994, -2.907, 27.269], [-13.754, 0.788, 27.269], [-12.113, -4.897, 27.269], [-9.487, -5.466, 27.269], [-14.246, -1.77, 27.269], [-10.143, 5.337, 27.269], [-9.979, -8.024, 27.269], [-14.739, -4.329, 27.269], [-11.703, 4.342, 29.232], [-9.077, 3.773, 29.232], [-6.451, 3.205, 29.232], [-12.195, 1.783, 29.232], [-9.569, 1.215, 29.232], [-6.943, 0.646, 29.232], [-12.687, -0.775, 29.232], [-10.061, -1.344, 29.232], [-7.435, -1.912, 29.232], [-13.18, -3.334, 29.232], [-10.554, -3.902, 29.232], [-7.928, -4.471, 29.232], [-13.672, -5.892, 29.232], [-11.046, -6.46, 29.232], [-8.42, -7.029, 29.232]]}, "structure_relaxed_by_DFT": {"cell_angstrom": [[-7.386, 4.264, 0.0], [-2.462, -12.792, 0.0], [0.0, 0.0, 34.732]], "elements": ["O", "O", "O", "O", "O", "Ge", "Ge", "Ge", "Ge", "Ge", "O", "O", "O", "O", "O", "O", "O", "O", "O", "O", "Ge", "Ge", "Ge", "Ge", "Ge", "O", "O", "O", "O", "O", "O", "O", "O", "O", "O", "Ge", "Ge", "Ge", "Ge", "Ge", "O", "O", "O", "O", "O", "O", "O", "O", "O", "O", "Ge", "Ge", "Ge", "Ge", "Ge", "O", "O", "O", "O", "O", "O", "O", "O", "O", "O", "Ge", "Ge", "Ge", "Ge", "Ge", "O", "O", "O", "O", "O", "O", "O", "O", "O", "O", "Ge", "Ge", "Ge", "Ge", "Ge", "O", "O", "O", "O", "O", "O", "O", "O", "O", "O", "Ge", "Ge", "Ge", "Ge", "Ge", "O", "O", "O", "O", "O", "O", "O", "O", "O", "O", "Ge", "Ge", "Ge", "Ge", "Ge", "O", "O", "O", "O", "O", "O", "O", "O", "O", "O", "Ge", "Ge", "Ge", "Ge", "Ge", "O", "O", "O", "O", "O", "Pt", "Pt", "Pt", "Pt", "Pt", "Pt", "Pt", "Pt", "Pt", "Pt", "Pt", "Pt", "Pt", "Pt", "Pt", "Pt", "Pt", "Pt", "Pt", "Pt", "Pt", "Pt", "Pt", "Pt", "Pt", "Pt", "Pt", "Pt", "Pt", "Pt", "Pt", "Pt", "Pt", "Pt", "Pt", "Pt", "Pt", "Pt", "Pt", "Pt", "Pt", "Pt", "Pt", "Pt", "Pt", "Pt", "Pt", "Pt", "Pt", "Pt", "Pt", "Pt", "Pt", "Pt", "Pt", "Pt", "Pt", "Pt", "Pt", "Pt"], "positions_angstrom": [[-4.427, 2.244, 5.597], [-4.427, -6.284, 5.597], [-9.351, -6.284, 5.597], [-1.965, -2.02, 5.597], [-6.889, -2.02, 5.597], [-6.109, -9.1, 6.151], [-3.647, -4.836, 6.151], [-8.571, -4.836, 6.151], [-1.185, -0.572, 6.151], [-6.109, -0.572, 6.151], [-6.916, 3.699, 5.665], [-6.916, -4.829, 5.665], [-4.454, -9.093, 5.665], [-4.454, -0.565, 5.665], [-1.993, -4.829, 5.665], [-6.959, -7.739, 5.5], [-4.497, -3.475, 5.5], [-2.035, -7.739, 5.5], [-2.035, 0.789, 5.5], [-6.959, 0.789, 5.5], [-8.541, -7.676, 6.218], [-6.079, -3.412, 6.218], [-3.617, -7.676, 6.218], [-3.617, 0.853, 6.218], [-1.155, -3.412, 6.218], [-8.588, -4.806, 7.902], [-6.127, -0.542, 7.902], [-3.665, -4.806, 7.902], [-6.127, -9.071, 7.902], [-1.203, -0.542, 7.902], [-8.482, -7.591, 7.98], [-6.02, -3.327, 7.98], [-3.558, -7.591, 7.98], [-3.558, 0.937, 7.98], [-1.096, -3.327, 7.98], [-7.49, -8.69, 8.916], [-5.028, -4.426, 8.916], [-2.567, -8.69, 8.916], [-2.567, -0.162, 8.916], [-7.49, -0.162, 8.916], [-3.612, -10.022, 9.336], [-1.15, -5.758, 9.336], [-6.074, -5.758, 9.336], [-6.074, 2.77, 9.336], [-3.612, -1.494, 9.336], [-6.797, -8.183, 10.434], [-4.336, -3.919, 10.434], [-1.874, -8.183, 10.434], [-1.874, 0.345, 10.434], [-6.797, 0.345, 10.434], [-6.03, -6.671, 10.822], [-3.568, -2.407, 10.822], [-8.492, -2.407, 10.822], [-3.568, -10.935, 10.822], [-6.03, 1.858, 10.822], [-9.293, -6.887, 11.302], [-6.831, -2.623, 11.302], [-4.37, -6.887, 11.302], [-4.37, 1.641, 11.302], [-1.908, -2.623, 11.302], [-6.832, -5.936, 12.193], [-4.37, -1.672, 12.193], [-1.908, -5.936, 12.193], [-4.37, -10.2, 12.193], [-6.832, 2.592, 12.193], [-8.486, -6.17, 12.684], [-6.024, -1.906, 12.684], [-3.562, -6.17, 12.684], [-6.024, -10.434, 12.684], [-1.1, -1.906, 12.684], [-1.651, -8.873, 13.233], [-6.576, -0.345, 13.23], [-4.107, -4.606, 13.232], [-6.578, -8.875, 13.234], [-1.655, -0.346, 13.232], [-8.69, -7.237, 14.06], [-6.222, -2.972, 14.063], [-3.765, -7.238, 14.06], [-3.767, 1.288, 14.06], [-1.3, -2.971, 14.063], [-7.661, -8.545, 14.568], [-5.187, -4.277, 14.568], [-2.735, -8.545, 14.565], [-2.736, -0.019, 14.567], [-7.657, -0.017, 14.565], [-3.661, -9.969, 14.956], [-1.2, -5.703, 14.955], [-6.102, -5.711, 14.952], [-6.123, 2.823, 14.963], [-3.652, -1.446, 14.969], [-6.881, -8.11, 16.067], [-4.408, -3.848, 16.071], [-1.956, -8.111, 16.066], [-1.954, 0.414, 16.066], [-6.871, 0.41, 16.064], [-6.226, -6.545, 16.475], [-3.757, -2.285, 16.491], [-1.313, -6.542, 16.475], [-3.764, -10.812, 16.475], [-6.221, 1.974, 16.479], [-2.308, -11.138, 17.394], [-7.248, -2.577, 17.412], [-4.79, -6.879, 17.423], [-4.765, 1.662, 17.404], [-2.313, -2.593, 17.438], [-7.221, -5.528, 17.482], [-4.757, -1.296, 17.519], [-2.326, -5.553, 17.494], [-4.756, -9.823, 17.511], [-7.224, 2.951, 17.517], [-2.335, -11.235, 19.15], [-7.296, -2.684, 19.167], [-4.83, -6.973, 19.179], [-4.797, 1.562, 19.159], [-2.353, -2.689, 19.194], [-3.164, -9.887, 19.879], [-8.136, -1.337, 19.881], [-5.659, -5.612, 19.882], [-5.631, 2.906, 19.888], [-3.206, -1.357, 19.929], [-0.689, 0.135, 19.729], [-8.109, -4.121, 19.711], [-5.624, -8.412, 19.747], [-5.637, 0.143, 19.717], [-3.182, -4.12, 19.736], [-7.249, 2.954, 19.266], [-7.265, -5.548, 19.231], [-4.783, -9.839, 19.261], [-4.812, -1.306, 19.267], [-2.364, -5.559, 19.242], [-3.182, 1.533, 19.779], [-3.212, -6.972, 19.789], [-8.1, -6.983, 19.745], [-0.742, -2.702, 19.822], [-5.684, -2.712, 19.793], [-10.636, 2.781, 22.844], [-8.004, 2.208, 22.862], [-12.769, 5.908, 22.875], [-11.126, 0.217, 22.846], [-8.498, -0.35, 22.864], [-13.262, 3.353, 22.863], [-11.618, -2.339, 22.871], [-8.993, -2.908, 22.87], [-13.752, 0.794, 22.86], [-12.116, -4.891, 22.871], [-9.488, -5.464, 22.856], [-14.246, -1.766, 22.868], [-10.144, 5.345, 22.845], [-9.98, -8.024, 22.86], [-14.738, -4.324, 22.851], [-11.699, 4.346, 24.921], [-9.082, 3.775, 24.915], [-6.454, 3.21, 24.922], [-12.189, 1.789, 24.917], [-9.571, 1.218, 24.917], [-6.944, 0.649, 24.929], [-12.684, -0.768, 24.923], [-10.06, -1.34, 24.925], [-7.432, -1.91, 24.925], [-13.183, -3.328, 24.926], [-10.553, -3.902, 24.928], [-7.926, -4.469, 24.92], [-13.674, -5.887, 24.925], [-11.049, -6.46, 24.919], [-8.423, -7.026, 24.918], [-10.636, 2.782, 27.005], [-8.01, 2.214, 27.005], [-12.77, 5.909, 27.005], [-11.129, 0.224, 27.005], [-8.503, -0.345, 27.005], [-13.262, 3.351, 27.005], [-11.621, -2.335, 27.005], [-8.995, -2.903, 27.005], [-13.755, 0.792, 27.005], [-12.114, -4.893, 27.005], [-9.488, -5.462, 27.005], [-14.247, -1.766, 27.005], [-10.144, 5.341, 27.005], [-9.98, -8.02, 27.005], [-14.74, -4.325, 27.005], [-11.703, 4.346, 28.968], [-9.077, 3.777, 28.968], [-6.451, 3.209, 28.968], [-12.196, 1.787, 28.968], [-9.57, 1.219, 28.968], [-6.944, 0.65, 28.968], [-12.688, -0.771, 28.968], [-10.062, -1.34, 28.968], [-7.436, -1.908, 28.968], [-13.18, -3.33, 28.968], [-10.554, -3.898, 28.968], [-7.928, -4.467, 28.968], [-13.673, -5.888, 28.968], [-11.047, -6.457, 28.968], [-8.421, -7.025, 28.968]]}, "run_times": ["search of a film's placings with PET-MAD (195 atoms): 145 s on 16 vCPUs (AMD EPYC).", "r²SCAN+rVV10 relaxation of a slab, 5 runs (60 to 195 atoms): 71 to 1,841 s each on 16 vCPUs (AMD EPYC, Intel Xeon).", "r²SCAN+rVV10 levels of a slab (195 atoms): 256 s on 16 vCPUs (Intel Xeon)."]}